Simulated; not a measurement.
{"formula": "CuPF6", "space_group": "Fm-3m", "property": "refractive index and optical absorption", "method": {"name": "r²SCAN by independent particles, moved to HSE06's gap, without excitons, local fields, phonons or spin–orbit coupling", "program": "dft", "known_error": "In our tests on 54 crystals with direct gaps over 1.2 eV, it missed the refractive index measured below the gap by 3% on average, while Abbe numbers were about a quarter too high, and absorption near the edge was often only half the measured."}, "notes": ["The onsets share the error of HSE06's gap. In our tests on 80 compounds of Cu or Ag, HSE06 missed the measured gap by 0.35 eV on average, and was usually too narrow.", "The remaining notes are on the crystal's structure and ground state.", "r²SCAN puts Cu's and Ag's filled d levels too high, so such a compound's gap is typically 1 to 2 eV too narrow, and can close."], "caution": "Some of these results are doubtful; see the notes after them.", "structure": {"cell": {"a": 7.663}, "sites": [["Cu", "4a", 0, 0, 0], ["P", "4b", 0.5, 0.5, 0.5], ["F", "24e", 0.2886, 0, 0]], "relaxed_in": "r²SCAN", "starting_structure": "a calculated one from the Alexandria database"}, "values": {"refractive_index_at_long_wavelengths": 1.39, "electronic_permittivity": 1.95, "refractive_index_at_589_nm": 1.41, "abbe_number": 50, "onset_of_direct_absorption_at_1_per_μm_eV": 3.9, "onset_above_band_gap_eV": 0.42, "onset_of_direct_absorption_at_10_per_μm_eV": 7.1, "direct_absorption_at_589_nm_per_μm": 0, "efficiency_of_an_ideal_solar_cell_0.5_μm_thick_by_direct_absorption_percent": 0.4}, "ground_state": {"method": "r²SCAN", "program": "dft", "energy_above_hull_meV_per_atom": 106, "magnetic_order": "none"}, "notes_on_the_results": {"notes": ["Every transition is moved up by 2.10 eV, which makes the least direct gap 3.48 eV, as in HSE06. That is also its band gap.", "The transition across r²SCAN's least direct gap, at Γ, is forbidden or nearly so: its Kane energy 2|p|²/m is under 0.01 eV. No transition at that point up to 3.0 eV higher has a mean Kane energy of 1 eV.", "Direct absorption that is under 1 per μm, but can still matter in a thick piece, begins at the least direct gap of 3.48 eV.", "Up to 10 eV, the mean ε₂, smoothed by 0.1 eV, has peaks of 0.18 at 5.3 eV, 0.64 at 7.4 eV and 0.39 at 9.0 eV.", "The shift exceeds the gap that it corrects, so the strength of the absorption near the edge is uncertain."]}, "run_times": {"this_property": ["HSE06 single point with band energies (8 atoms, 5×5×5 k-mesh, bands at 3 k-points): 15 s on 16 vCPUs (Intel Xeon).", "r²SCAN single point with independent-particle optics (8 atoms, 5×5×5 k-mesh, 58 bands, k·p interpolation between the k-points): 11 s on 4 vCPUs (AMD EPYC).", "r²SCAN single point with independent-particle optics (8 atoms, 5×5×5 k-mesh, 1 k-point for the optics, 11 empty bands): 4 s on 4 vCPUs (AMD EPYC).", "Together these used 5.0 vCPU-minutes."]}}